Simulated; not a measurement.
{"material": "ScGa₃ on 4H-SiC(0001)", "family": "contacts to silicon carbide", "design": {"semiconductor": "4H-SiC", "face": "(0001)", "contact": "ScGa3"}, "name": "ScGa₃ on 4H-SiC(0001)", "semiconductor": "4H-SiC", "semiconductor_face": "(0001)", "contact": "ScGa3", "contact_structure": "relaxed from COD 1523115", "contact_space_group": "Pm-3m", "spin": "none, so any magnetic order is left out", "terminating_element": null, "segregated_element": null, "method": "Periodic cells of alternating semiconductor and contact, each with two interfaces and its own orientation of the contact, which takes the strain. The learned potential PET-MAD chose each cell's endings and arrangement. Our DFT code then relaxed all but the semiconductor's middle in r²SCAN (PAW, 480 eV). A barrier joins r²SCAN's Fermi level to the bulk's HSE06 band edges through the electrostatic potential in that middle, with spin–orbit coupling in the valence edge. It is the named face's, and the interface energy is the mean of that face's and the opposite one's. The interface energy is against the bulk semiconductor and the strained contact, whose strain energy is the learned potential's, at the chemical potentials given, which are in the middle of any range that is left free, and against the pure element for any added atoms. That with no reservoir has each cell at the potentials that favour it least, of those that the two crystals allow. A relaxation has settled once its forces are under 0.12 eV/Å and the next step promises under 0.03 eV, or once they are under 0.35 eV/Å and two steps have gained under 0.03 eV.", "check_against_measurements": {"summary": "This method failed its comparison with measurements on such contacts. Against 8 published barriers of cleanly laid or reacted contacts on bare 6H-SiC, it was 0.39 eV off (root mean square), and 0.18 eV too high on average. Seven more, on oxygen-covered 3C-SiC, were 0.71 eV too low. Over all 15, the difference between two contacts was 0.51 eV off, which is worse than the 0.41 eV of predicting none, and had the right sign in only 12 of 23 pairs that differ by 0.2 eV or more. Most compounds, and interface energies, are unchecked. The calculated gaps are 0.11 to 0.14 eV under the measured ones in Hara's thesis (Kyoto University). So these values are this method's, and aren't known to be a real contact's.", "properties": {}}, "notes": ["with one cell, the barrier is that of the arrangement found, and another search could give a different one", "on this polar face the barrier is rough, as the potential's slope in the semiconductor's middle is followed in a straight line to the face", "every interface is clean and at 0 K; the search lets the outer 3 to 4 Å of each crystal mix, which for a reactive metal can take up most or all of the contact, as that may be only 11 Å thick", "the search is short and can miss the lowest arrangement, and the barriers have no image lowering or band bending", "the k-mesh is shifted to leave out the zone's centre, so states at a band's very edge aren't sampled; a negative barrier means that the Fermi level lies in the band, and its size is rough", "VASP supplied the band edges' small steps from the k-mesh to the true extrema, and the spin–orbit shift", "the search could add or remove outer atoms, so the element that meets the contact needn't be the one that usually ends this face"], "electron_barrier_eV": 1.82, "hole_barrier_eV": 1.32, "hse06_band_gap_eV": 3.14, "interface_energy_J_per_m2": 1.23, "interface_energy_with_no_reservoir_J_per_m2": 1.91, "values_are": "means over the cells", "cells_without_a_result": 0, "barrier_standard_error_eV": 0.27, "barrier_standard_error_is": "from the 0.27 eV by which such a contact's cells usually scatter", "chemical_potentials_against_the_elements_eV": {"Si": -0.36, "C": -0.36, "Sc": -1.04, "Ga": -0.35}, "cells": [{"contact_face": "(111)", "contact_strains_percent": [6.8, 6.8], "area_angstrom2": 32.8, "formula": "C36Ga16Sc8Si36", "electron_barrier_eV": 1.82, "hole_barrier_eV": 1.32, "interface_energy_J_per_m2": 1.23, "rough_electron_barrier_at_the_opposite_face_eV": 0.68, "k_mesh": [6, 6, 1], "largest_force_eV_per_angstrom": 0.053, "relaxation_settled": true, "thickest_mixed_layer_angstrom": 0.0, "contact_atoms": 24, "contact_atoms_over_3.6_angstrom_from_the_semiconductors": 16, "structure_from_the_learned_potential": {"lattice_angstrom": [[6.152, 0.0, 0.0], [-3.076, 5.327, 0.0], [3.47, -1.575, 36.134]], "species": ["Ga", "Ga", "Ga", "Ga", "Sc", "Sc", "Sc", "Sc", "C", "C", "C", "C", "Si", "Si", "Si", "Si", "C", "C", "C", "C", "Si", "Si", "Si", "Si", "C", "C", "C", "C", "Si", "Si", "Si", "Si", "C", "C", "C", "C", "Si", "Si", "Si", "Si", "C", "C", "C", "C", "Si", "Si", "Si", "Si", "C", "C", "C", "C", "Si", "Si", "Si", "Si", "C", "C", "C", "C", "Si", "Si", "Si", "Si", "C", "C", "C", "C", "Si", "Si", "Si", "Si", "C", "C", "C", "C", "Si", "Si", "Si", "Si", "Ga", "Ga", "Ga", "Sc", "Sc", "Ga", "Ga", "Ga", "Ga", "Ga", "Sc", "Ga", "Ga", "Ga", "Sc", "Ga"], "cartesian_positions_angstrom": [[1.283, 4.377, -14.304], [3.694, 2.109, -14.292], [-1.522, 4.648, -14.27], [0.231, 1.708, -14.261], [-0.073, 3.508, -12.124], [3.036, 3.579, -12.078], [4.63, 0.85, -12.052], [1.601, 0.914, -12.018], [1.534, 2.667, -10.424], [-3.075, 5.326, -10.427], [4.609, 2.662, -10.424], [0.001, 5.321, -10.422], [-1.539, 4.433, -9.746], [-0.002, 1.776, -9.746], [1.53, 4.432, -9.744], [3.081, 1.779, -9.742], [-0.001, 1.773, -7.874], [3.074, 1.773, -7.872], [-1.539, 4.437, -7.873], [1.538, 4.438, -7.872], [1.536, 0.885, -7.233], [-0.0, 3.549, -7.232], [4.613, 0.886, -7.232], [3.075, 3.55, -7.232], [0.0, 3.551, -5.351], [1.538, 0.887, -5.352], [3.076, 3.551, -5.351], [4.614, 0.887, -5.351], [1.538, 4.438, -4.717], [3.076, 1.775, -4.717], [-1.538, 4.438, -4.717], [-0.0, 1.775, -4.717], [1.538, 4.44, -2.836], [3.076, 1.776, -2.836], [-1.538, 4.44, -2.836], [0.0, 1.776, -2.836], [0.0, 0.0, -2.205], [-1.538, 2.664, -2.205], [3.076, 0.0, -2.205], [1.538, 2.664, -2.205], [0.0, 0.0, -0.312], [-1.538, 2.664, -0.312], [3.076, 0.0, -0.312], [1.538, 2.664, -0.312], [1.538, 4.44, 0.312], [3.076, 1.776, 0.312], [-1.538, 4.44, 0.312], [0.0, 1.776, 0.312], [1.538, 4.44, 2.199], [3.076, 1.776, 2.199], [-1.538, 4.44, 2.199], [0.0, 1.776, 2.199], [0.0, 3.552, 2.83], [1.538, 0.888, 2.83], [3.076, 3.552, 2.83], [4.614, 0.888, 2.83], [0.001, 3.553, 4.727], [1.539, 0.889, 4.724], [3.076, 3.552, 4.724], [4.614, 0.889, 4.724], [1.54, 4.441, 5.35], [3.076, 1.777, 5.35], [-1.538, 4.441, 5.349], [0.0, 1.775, 5.35], [3.076, 1.778, 7.238], [0.0, 1.777, 7.24], [-1.539, 4.443, 7.24], [1.54, 4.443, 7.241], [1.539, 2.666, 7.87], [-1.538, 2.666, 7.87], [0.0, 5.331, 7.871], [3.077, 5.33, 7.876], [1.536, 2.666, 9.763], [-0.002, 5.329, 9.764], [-1.538, 2.667, 9.762], [3.076, 5.33, 9.786], [-0.001, 1.781, 10.407], [-1.537, 4.441, 10.407], [1.537, 4.442, 10.403], [3.076, 1.78, 10.432], [-1.414, 4.4, 12.886], [0.039, 1.884, 12.886], [1.434, 4.368, 12.876], [3.113, 1.785, 13.2], [0.018, 3.547, 15.17], [3.102, 3.776, 15.103], [1.445, 0.818, 15.149], [4.829, 0.782, 15.101], [0.027, 5.249, 17.433], [1.507, 2.693, 17.432], [-3.032, 5.349, 17.504], [-1.658, 2.582, 17.265], [0.051, 1.911, 19.75], [-1.408, 4.389, 19.718], [3.106, 1.766, 19.581], [1.63, 4.475, 19.713]]}, "structure_relaxed_in_r2scan": {"lattice_angstrom": [[6.152, 0.0, 0.0], [-3.076, 5.327, 0.0], [3.33, -1.638, 36.05]], "species": ["Ga", "Ga", "Ga", "Ga", "Sc", "Sc", "Sc", "Sc", "C", "C", "C", "C", "Si", "Si", "Si", "Si", "C", "C", "C", "C", "Si", "Si", "Si", "Si", "C", "C", "C", "C", "Si", "Si", "Si", "Si", "C", "C", "C", "C", "Si", "Si", "Si", "Si", "C", "C", "C", "C", "Si", "Si", "Si", "Si", "C", "C", "C", "C", "Si", "Si", "Si", "Si", "C", "C", "C", "C", "Si", "Si", "Si", "Si", "C", "C", "C", "C", "Si", "Si", "Si", "Si", "C", "C", "C", "C", "Si", "Si", "Si", "Si", "Ga", "Ga", "Ga", "Sc", "Sc", "Ga", "Ga", "Ga", "Ga", "Ga", "Sc", "Ga", "Ga", "Ga", "Sc", "Ga"], "cartesian_positions_angstrom": [[1.338, 4.331, -14.227], [3.526, 2.03, -14.289], [-1.51, 4.577, -14.233], [0.144, 1.73, -14.244], [-0.045, 3.522, -12.038], [3.064, 3.567, -12.019], [4.624, 0.87, -12.019], [1.591, 0.918, -12.029], [1.537, 2.669, -10.409], [-3.072, 5.332, -10.412], [4.611, 2.665, -10.406], [0.003, 5.327, -10.409], [-1.536, 4.442, -9.756], [0.002, 1.778, -9.755], [1.538, 4.441, -9.753], [3.078, 1.777, -9.753], [0.001, 1.777, -7.874], [3.076, 1.777, -7.873], [-1.537, 4.442, -7.874], [1.539, 4.442, -7.874], [1.538, 0.889, -7.239], [0.0, 3.553, -7.24], [4.614, 0.89, -7.24], [3.077, 3.553, -7.24], [0.0, 3.552, -5.351], [1.538, 0.889, -5.351], [3.076, 3.552, -5.351], [4.614, 0.889, -5.351], [1.538, 4.44, -4.72], [3.076, 1.776, -4.719], [-1.538, 4.44, -4.719], [0.0, 1.776, -4.719], [1.538, 4.44, -2.836], [3.076, 1.776, -2.836], [-1.538, 4.44, -2.836], [0.0, 1.776, -2.836], [0.0, 0.0, -2.205], [-1.538, 2.664, -2.205], [3.076, 0.0, -2.205], [1.538, 2.664, -2.205], [0.0, 0.0, -0.312], [-1.538, 2.664, -0.312], [3.076, 0.0, -0.312], [1.538, 2.664, -0.312], [1.538, 4.44, 0.312], [3.076, 1.776, 0.312], [-1.538, 4.44, 0.312], [0.0, 1.776, 0.312], [1.538, 4.44, 2.199], [3.076, 1.776, 2.199], [-1.538, 4.44, 2.199], [0.0, 1.776, 2.199], [0.0, 3.552, 2.83], [1.538, 0.888, 2.83], [3.076, 3.552, 2.83], [4.614, 0.888, 2.83], [-0.001, 3.552, 4.724], [1.538, 0.888, 4.721], [3.075, 3.551, 4.721], [4.613, 0.888, 4.721], [1.538, 4.44, 5.352], [3.075, 1.776, 5.351], [-1.54, 4.441, 5.351], [-0.001, 1.774, 5.351], [3.075, 1.776, 7.237], [-0.001, 1.774, 7.238], [-1.541, 4.441, 7.238], [1.539, 4.441, 7.238], [1.537, 2.663, 7.872], [-1.539, 2.664, 7.872], [-0.002, 5.328, 7.873], [3.075, 5.328, 7.874], [1.535, 2.664, 9.763], [-0.002, 5.326, 9.766], [-1.54, 2.665, 9.764], [3.075, 5.329, 9.789], [-0.003, 1.783, 10.392], [-1.536, 4.437, 10.394], [1.534, 4.438, 10.391], [3.072, 1.776, 10.465], [-1.454, 4.424, 12.879], [0.041, 1.863, 12.874], [1.481, 4.393, 12.868], [3.125, 1.791, 13.181], [0.036, 3.555, 15.108], [3.118, 3.79, 15.113], [1.431, 0.811, 15.136], [4.865, 0.78, 15.11], [0.056, 5.337, 17.284], [1.596, 2.674, 17.27], [-3.013, 5.347, 17.556], [-1.593, 2.613, 17.22], [0.048, 1.989, 19.69], [-1.322, 4.34, 19.689], [3.081, 1.757, 19.465], [1.514, 4.404, 19.665]]}}], "notes_on_the_results": {"notes": ["the search could add or remove atoms at the chemical potentials given, as if from a reservoir, and the interface energy includes what that gained; had the two crystals been their only source, with pure elements left over, the same cells would give 1.91 J/m², or less if those elements reacted in turn"]}, "run_times": ["structure search with the learned potential PET-MAD (96 atoms): 488 s on 16 vCPUs (AMD EPYC).", "r²SCAN relaxation in our DFT code (96 atoms): 274 s on 16 vCPUs (Intel Xeon).", "r²SCAN single point in our DFT code (96 atoms): 190 s on 16 vCPUs (AMD EPYC)."]}